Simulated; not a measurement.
{"formula": "Ba2P7Br", "space_group": "P2_1/m", "property": "Seebeck coefficient against doping and temperature", "of": {"carriers": "electrons"}, "method": {"name": "Boltzmann equation at a constant relaxation time, on HSE06's bands with spin–orbit coupling, as our own script fitted them to its levels and r²SCAN's", "program": "The DFT code and BoltzTraP2 26.3.1", "known_error": "In our only tests with gaps over 1 eV in r²SCAN, on three oxides and TiCoSb, whose gaps reach 2.2 eV, it fell short of all 14 measured coefficients, typically by a third. Our checks add no k-points between the lines that a note describes, so a value can occasionally be off by several times what they show, above all where many bands cross near an edge, as in a supercell."}, "notes": ["Each mass is that of one parabolic band with as many electrons and the same conductivity or Seebeck coefficient.", "The values without an axis are for grains of all orientations side by side. In so low a symmetry the axes are the conductivity's principal ones, which are found anew at each doping and temperature.", "While one sign of carrier conducts, the coefficient depends on how the relaxation time changes with energy, and not on its length. The second set of values has scattering in proportion to the density of states, which in doped crystals missed measurements by more, nearly always falling short, and sometimes had the wrong sign.", "Doping only moves the Fermi level in the static crystal's bands, which is crude at 10²¹ per cm³. Phonon drag and polarons are left out, and whether the crystal can be so doped or so heated isn't calculated.", "The remaining notes are on the crystal's structure and ground state.", "The gap in r²SCAN+rVV10 is typically 20 to 30% too narrow, by our tests."], "values": {"net_doping_per_cm3": [1e+18, 1e+19, 1e+20, 1e+21], "seebeck_coefficient_microvolt_per_K": {"300 K": [-514, -318, -146, -54], "600 K": [-626, -429, -241, -92], "900 K": [-687, -489, -295, -121]}, "seebeck_coefficient_with_scattering_by_density_of_states_microvolt_per_K": {"300 K": [-456, -260, -85, -12], "600 K": [-546, -349, -160, -31], "900 K": [-607, -409, -216, -60]}, "seebeck_coefficient_by_axis_microvolt_per_K": {"best conducting": {"300 K": [-517, -321, -148, -47], "600 K": [-625, -428, -239, -82], "900 K": [-681, -483, -288, -110]}, "second": {"300 K": [-511, -315, -142, -63], "600 K": [-626, -429, -242, -95], "900 K": [-688, -490, -296, -122]}, "third": {"300 K": [-512, -316, -143, -58], "600 K": [-627, -430, -243, -111], "900 K": [-702, -504, -311, -145]}}, "conductivity_over_relaxation_time_1e18_per_ohm_m_s": {"300 K": [0.04, 0.39, 3.7, 26], "600 K": [0.032, 0.32, 3.1, 23], "900 K": [0.026, 0.26, 2.5, 20]}, "conductivity_over_relaxation_time_by_axis_1e18_per_ohm_m_s": {"best conducting": {"300 K": [0.061, 0.6, 5.7, 41], "600 K": [0.051, 0.5, 4.8, 35], "900 K": [0.04, 0.4, 3.9, 29]}, "second": {"300 K": [0.033, 0.33, 3.0, 22], "600 K": [0.027, 0.27, 2.6, 20], "900 K": [0.022, 0.22, 2.1, 17]}, "third": {"300 K": [0.025, 0.24, 2.2, 15], "600 K": [0.02, 0.2, 1.9, 14], "900 K": [0.017, 0.17, 1.6, 14]}}, "fermi_level_above_the_conduction_band_bottom_eV": {"300 K": [-0.09, -0.03, 0.05, 0.21], "600 K": [-0.24, -0.12, 0.01, 0.19], "900 K": [-0.43, -0.25, -0.07, 0.16]}, "conductivity_mass_in_electron_masses": {"300 K": [0.71, 0.72, 0.77, 1.1], "600 K": [0.87, 0.87, 0.91, 1.2], "900 K": [1.1, 1.1, 1.1, 1.4]}, "seebeck_mass_in_electron_masses": {"300 K": [1.2, 1.2, 1.3, 1.8], "600 K": [1.4, 1.4, 1.5, 1.6], "900 K": [1.5, 1.5, 1.5, 1.5]}, "highest_power_factor_over_relaxation_time_1e10_W_per_m_K2_s": {"300 K": 8.7, "600 K": 23, "900 K": 33}, "doping_at_that_power_factor_per_cm3": {"300 K": 5e+20, "600 K": 4e+20, "900 K": 5e+20}, "seebeck_coefficient_at_that_power_factor_microvolt_per_K": {"300 K": -74, "600 K": -141, "900 K": -168}, "with_a_coefficient_of_at_least_100_microvolt_per_K": {"highest_power_factor_over_relaxation_time_1e10_W_per_m_K2_s": {"300 K": 8.3}, "doping_at_that_power_factor_per_cm3": {"300 K": 2e+20}, "seebeck_coefficient_at_that_power_factor_microvolt_per_K": {"300 K": -101}}, "gap_of_these_bands_eV": 2.17}, "structure": {"cell": {"a": 6.323, "b": 6.851, "c": 11.892, "beta": 95.88}, "sites": [["Ba", "2e", 0.0666, 0.25, 0.352], ["Ba", "2e", 0.2869, 0.25, 0.9543], ["P", "2e", 0.4921, 0.25, 0.551], ["P", "2e", 0.8313, 0.25, 0.5929], ["P", "2e", 0.8328, 0.25, 0.7767], ["P", "4f", 0.3588, 0.079, 0.687], ["P", "4f", 0.3735, 0.5045, 0.1961], ["Br", "2e", 0.8459, 0.25, 0.0853]], "relaxed_in": "r²SCAN+rVV10", "starting_structure": "a calculated one from the Materials Project"}, "ground_state": {"method": "r²SCAN+rVV10", "program": "dft", "energy_above_hull_meV_per_atom": 0, "magnetic_order": "none"}, "notes_on_the_results": {"notes": ["The bands are r²SCAN's, corrected by a fit to HSE06's own levels at 35 k-points. Near the edges the fit misses a point that is left out of it by about 3 meV, on average.", "The bands have a gap of 2.17 eV, against a gap of 1.73 eV in r²SCAN with spin–orbit coupling.", "Within 0.3 eV of their bottom, the conduction bands have minima at the zone-boundary point k = (0.5, 0.5, 0) (one valley, shared by 2 bands), at a point near k = (0, 0.4, 0) (2 valleys, 0.17 eV higher) and at the zone-boundary point k = (0.5, 0, 0) (one valley, 0.21 eV higher). Here k is in the reciprocal axes of the conventional cell. Valleys with a barrier of under 15 meV between them count as one. Where two bands cross, the interpolation can make the crossing look like a valley.", "The sums count the calculated bands' states within 1.2 eV of the band edges, with BoltzTraP2's limit on the Fermi function's argument (fd._FD_XMAX) set to 60. For the second set, our script finds the mean squared velocity at each energy in bins of 0.005 meV, on up to eight randomly shifted k-meshes.", "BoltzTraP2 interpolated the bands from 1,397 k-points that symmetry leaves distinct, and misses further points near the edges by about 1 meV. The crystal's lattice planes lie up to 11.8 Å apart, so each k-point near a band edge was put on a line of 16 across the zone, at right angles to those planes. As a check, the sums were repeated with lines of half as many, and with a Fourier series that is smoother from one line to the next, each time with other random shifts. That changes the given tables of Seebeck coefficients and conductivities by 1% or less, with a coefficient's size taken as at least 86 μV/K and at most 500.", "The highest power factor is sought among the dopings of 10¹⁷ to 10²¹ per cm³ that give the coefficient the carriers' own sign, and leave the Fermi level within 0.5 eV of the gap. At 300 K its coefficient is under 100 μV/K in size, so the carriers' own conduction of heat would leave a poor thermoelectric."]}, "run_times": {"this_property": ["r²SCAN single point (20 atoms, 24 k-points): 21 s on 4 vCPUs (Intel Xeon).", "r²SCAN single point (20 atoms, 80 k-points): 11 s on 16 vCPUs (AMD EPYC).", "r²SCAN single point with band energies, 2 runs (20 atoms, 24 k-points): 10 s (bands at 44 k-points) and 15 s (bands at 75 k-points) on 16 vCPUs (AMD EPYC).", "r²SCAN+SOC single point with band energies, 8 runs (20 atoms, 24 k-points): from 15 s (bands at 5 k-points) to 96 s (bands at 97 k-points) on 16 vCPUs (AMD EPYC), summing to 6.8 min.", "Gaussian-process model of a hybrid's correction to the bands, 3 runs: 2 s each on 4 vCPUs, summing to 6 s.", "HSE06+SOC single point with band energies, 2 runs (20 atoms, 8 k-points, light settings): 2.4 min (bands at 12 k-points) and 3.4 min (bands at 18 k-points) on 16 vCPUs (AMD EPYC).", "r²SCAN+SOC single point with band energies, 10 runs (20 atoms, 24 k-points): from 84 s to 4.3 min (both of those: bands at 104 k-points) on 16 vCPUs (Intel Xeon), summing to 32 min.", "BoltzTraP2, band interpolation and Boltzmann transport, 3 runs (20 atoms, 14 bands): from 14 s (705 irreducible k-points) to 23 s (1,397 irreducible k-points) on 4 vCPUs (AMD EPYC), summing to 59 s.", "BoltzTraP2, band interpolation and search for valleys (20 atoms, 14 bands, 360 irreducible k-points): 4 s on 4 vCPUs (AMD EPYC).", "Together these used 12 vCPU-hours."]}}